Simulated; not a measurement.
{"formula": "PaCoAl", "space_group": "P-62m", "property": "relaxed structure and formation energy", "method": {"name": "r²SCAN", "program": "dft", "known_error": "On compounds of Pa to Cm in our tests, with or without rVV10, it missed over 50 measured formation enthalpies by 0.07 to 0.08 eV per atom and 147 volumes by 2.2% on average. Its competing phases and elements may have used any of our builds. Put on one zero, their energies agreed within 0.13 meV per atom in nine of ten, but about one magnetic run in fifty ended in another state."}, "notes": ["A learned potential took the relaxation's first steps, and DFT finished it. No distortion of lower symmetry was looked for, except any that an order of spins or orbitals brings, so the crystal may be unstable against one.", "The values with spin–orbit coupling rest on a further run, with no atom moved. All the others leave it out. With Pa to Cm we haven't tested the coupling's effect on the formation energy against measurement, and it can differ much between functionals and between programs.", "The hull is built from a list of measured and predicted phases of these elements, in the same method. Most of those were relaxed by a learned potential and then loosely by DFT, which in a few left the potential's cell as it was.", "In our tests the cohesive energies of 22 transition metals missed by 0.4 eV per atom on average, and a compound carries its elements' errors in proportion.", "In our tests the cohesive energies of Th to Cm missed by up to 1 eV per atom.", "The states at the Fermi level are averaged over about 0.1 eV.", "A label such as Co1 counts that element's sites, in the structure's order.", "Our list of phases has no other structure of this formula, so none was compared.", "Few compounds of Pa have been made, so a missing competing phase is likelier than usual.", "r²SCAN puts the magnetic metals Cr, Fe and Co too low in energy beside many of their compounds, so one that has been made can seem unstable, most of all where that element is among its competing phases. In our tests, the formation energies of CoSb, Co₂P, Zr₂Co, HfCo₂, FeGe, FeSi and Cr₃Si lay about 0.1 to 0.2 eV per atom above measured ones, but those of Pt's alloys with Cr or Fe (CrPt₃, FePt, FePt₃ and Fe₃Pt) lay about as far below.", "Protactinium has no stable isotope, so this crystal is radioactive.", "DFT can miss strong correlation in the 5f bands of protactinium, so the real states at the Fermi level may be quite different."], "values": {"formation_energy_eV_per_atom": -0.45, "energy_above_hull_meV_per_atom": 0, "cohesive_energy_eV_per_atom": 5.35, "band_gap_eV": 0.0, "states_at_fermi_level_per_eV_per_atom": 0.57, "unenhanced_sommerfeld_coefficient_mJ_per_K2_per_mol_of_atoms": 1.34, "density_g_per_cm3": 10.26, "volume_Å3_per_atom": 17.11, "magnetic_order": "none", "formation_energy_with_spin_orbit_eV_per_atom": -0.49, "band_gap_with_spin_orbit_eV": 0.0, "states_at_fermi_level_with_spin_orbit_per_eV_per_atom": 0.6, "dimensions_of_bonding": 3, "is_polar": false, "nearest_neighbours_Å": {"Co–Al": 2.52, "Pa–Co": 2.82}, "neighbours": {"Pa": "5 Co (4 at 2.82 and 1 at 2.83 Å), 6 Al (2 at 3.04 and 4 at 3.15 Å) and 4 Pa at 3.47 Å", "Co1": "6 Al at 2.52 Å and 3 Pa at 2.83 Å", "Co2": "3 Al at 2.64 Å and 6 Pa at 2.82 Å", "Al": "4 Co (2 at 2.52 and 2 at 2.64 Å), 2 Al at 2.70 Å and 6 Pa (2 at 3.04 and 4 at 3.15 Å)"}, "shortest_distances_of_other_pairs_Å": {"Co–Co": 3.87}, "lowest_mixture_of_other_formulas": [{"formula": "Pa2Co2Al", "space_group": "P4/mbm", "share_of_atoms": 0.667, "formation_energy_eV_per_atom": -0.389, "structure_is_from": "Alexandria"}, {"formula": "PaAl2", "space_group": "P6_3/mmc", "share_of_atoms": 0.2, "formation_energy_eV_per_atom": -0.341, "structure_is_by_analogy": true}, {"formula": "CoAl", "space_group": "Pm-3m", "share_of_atoms": 0.133, "formation_energy_eV_per_atom": -0.537, "structure_is_from": "the Materials Project"}], "energy_above_that_mixture_meV_per_atom": -51}, "structure": {"cell": {"a": 6.706, "c": 3.953}, "sites": [["Pa", "3f", 0.4219, 0, 0], ["Co", "1a", 0, 0, 0], ["Co", "2d", "1/3", "2/3", 0.5], ["Al", "3g", 0.7672, 0, 0.5]], "relaxed_in": "r²SCAN", "before_relaxation": {"source": "a guess, made by putting other elements into another crystal's structure, and relaxing or resizing it with learned potentials", "space_group": "P-62m", "cell": {"a": 6.73, "c": 3.918}, "sites": [["Pa", "3f", 0.4213, 0, 0], ["Co", "1a", 0, 0, 0], ["Co", "2d", "1/3", "2/3", 0.5], ["Al", "3g", 0.7685, 0, 0.5]]}}, "notes_on_the_results": {"notes": ["The formation energy is relative to tetragonal Pa, ferromagnetic fcc Co (lower in r²SCAN than its usual form) and fcc Al.", "The relaxed crystal is itself among the listed phases, one built by analogy with a form of ThCoAl.", "No lower state came from starting with parallel or opposed spins."]}, "run_times": {"relaxation_and_ground_state": ["The learned potential PET-OMat, first guess at the structure, which DFT may not use (9 atoms): 9 s on 4 vCPUs (AMD EPYC).", "r²SCAN single point, 11 runs: from 17 s (9 atoms, 324 k-points, light settings) to 79 s (18 atoms, 135 k-points, spin-polarised, light settings) on 4 vCPUs (Intel Xeon), summing to 6.8 min.", "r²SCAN single point, 3 runs (18 atoms, spin-polarised, light settings): from 38 s (162 k-points) to 39 s (180 k-points) on 16 vCPUs (Intel Xeon), summing to 1.9 min.", "r²SCAN relaxation (9 atoms, 360 k-points, 5 steps): 42 s on 4 vCPUs (Intel Xeon).", "r²SCAN relaxation (9 atoms, 832 k-points, 4 steps): 17 s on 16 vCPUs (Intel Xeon).", "r²SCAN single point with band energies (9 atoms, 360 k-points, bands at 144 k-points): 9 s on 16 vCPUs (Intel Xeon).", "r²SCAN single point with density of states (9 atoms, 200 k-points, 1,600-point k-mesh for the density of states): 34 s on 4 vCPUs (Intel Xeon).", "r²SCAN+SOC single point with density of states (9 atoms, 200 k-points, 1,600-point k-mesh for the density of states): 27 s on 16 vCPUs (Intel Xeon).", "Together these used 78 vCPU-minutes."]}}